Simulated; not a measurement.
{"series": "The ions of TaCl3Brₙ, in the gas", "what_changes": "the number of Br ligands, n", "about": "These values are gathered from the members' own records, and the series may have further members that aren't given here. A pair of members is compared in the methods that have both. The methods disagree on it if two put it in opposite orders, each by more than any stated margin, and it's otherwise too close to tell if one is within that margin. Signs are counted likewise. A percentage is null where the mean size is within the margin. Agreement between methods doesn't show that they're right.", "quantities": [{"quantity": "the vertical ionisation energy, in eV", "methods_and_checks": ["Single points in PySCF, in a triple-zeta basis with diffuse functions (quadruple zeta for CCSD(T)), on ωB97X-D3(BJ) structures, with a shared spin–orbit shift and, unless the value is vertical, zero-point energy. A member may never have been made. The check that follows covers only the members that are marked as within it. On 24 measured vertical ionisation energies of transition metals' compounds (d⁰ and d¹⁰ halides and oxides, metallocenes and two carbonyls), ωB97M-V is off by a mean of 0.22 eV (2.3%), which passes the limit of 5% that was set beforehand, as do its trends."], "members": [{"member": "TaCl3", "note": "The methods disagree on the spin of TaCl3: the triplet is lower in PBE0-D3(BJ), by up to 0.03 eV. The relaxed TaCl3 is taken as the singlet in every method. In ωB97M-V, TaCl3 is a mixture of spins (⟨S²⟩ is 0.43, against 0.00 for a pure singlet), and no energy is corrected for that.", "ωB97M-V": 7.82, "PBE0-D3(BJ)": 7.65, "r²SCAN-D4": 7.6, "B2GP-PLYP-D3(BJ)": 7.61, "CCSD(T)": 7.68}, {"member": "TaCl3Br", "ωB97M-V": 7.65, "PBE0-D3(BJ)": 7.5, "r²SCAN-D4": 7.35, "B2GP-PLYP-D3(BJ)": 7.32, "CCSD(T)": 7.41}, {"member": "TaCl3Br2", "ωB97M-V": 10.71, "PBE0-D3(BJ)": 10.34, "r²SCAN-D4": 10.09, "B2GP-PLYP-D3(BJ)": 10.62, "CCSD(T)": 10.69}], "agreement": {"margin": 0.05, "all methods": {"on_each_member's_sign": {"agree": 3, "disagree": 0}, "on_each_pair's_order": {"agree": 3, "disagree": 0}}, "PBE0-D3(BJ) against ωB97M-V": {"on_each_member's_sign": {"agree": 3, "disagree": 0}, "on_each_pair's_order": {"agree": 3, "disagree": 0}, "mean_difference": -0.23, "mean_absolute_difference_as_percent_of_the_mean_size": 2.6, "mean_absolute_difference_in_changes_between_members_as_percent_of_their_mean_size": 7.2}, "r²SCAN-D4 against ωB97M-V": {"on_each_member's_sign": {"agree": 3, "disagree": 0}, "on_each_pair's_order": {"agree": 3, "disagree": 0}, "mean_difference": -0.38, "mean_absolute_difference_as_percent_of_the_mean_size": 4.4, "mean_absolute_difference_in_changes_between_members_as_percent_of_their_mean_size": 13.1}, "B2GP-PLYP-D3(BJ) against ωB97M-V": {"on_each_member's_sign": {"agree": 3, "disagree": 0}, "on_each_pair's_order": {"agree": 3, "disagree": 0}, "mean_difference": -0.21, "mean_absolute_difference_as_percent_of_the_mean_size": 2.4, "mean_absolute_difference_in_changes_between_members_as_percent_of_their_mean_size": 7.8}, "CCSD(T) against ωB97M-V": {"on_each_member's_sign": {"agree": 3, "disagree": 0}, "on_each_pair's_order": {"agree": 3, "disagree": 0}, "mean_difference": -0.133, "mean_absolute_difference_as_percent_of_the_mean_size": 1.5, "mean_absolute_difference_in_changes_between_members_as_percent_of_their_mean_size": 7.2}}}, {"quantity": "the adiabatic ionisation energy, in eV", "methods_and_checks": ["Single points in PySCF, in a triple-zeta basis with diffuse functions (quadruple zeta for CCSD(T)), on ωB97X-D3(BJ) structures, with a shared spin–orbit shift and, unless the value is vertical, zero-point energy. A member may never have been made. Each ion has the lowest form that any start reached. Other isomers weren't searched for, and may lie lower. The check that follows covers only the members that are marked as within it. On 23 measured adiabatic ionisation energies of transition metals' compounds (small oxides, carbonyls, Cp compounds and three monofluorides), ωB97M-V is off by a mean of 0.22 eV (2.9%), which passes the limit of 5% that was set beforehand, as do its trends."], "members": [{"member": "TaCl3", "note": "The methods disagree on the spin of TaCl3: the triplet is lower in PBE0-D3(BJ), by up to 0.03 eV. The relaxed TaCl3 is taken as the singlet in every method. In ωB97M-V, TaCl3 is a mixture of spins (⟨S²⟩ is 0.43, against 0.00 for a pure singlet), and no energy is corrected for that.", "ωB97M-V": 7.69, "PBE0-D3(BJ)": 7.52, "r²SCAN-D4": 7.49, "B2GP-PLYP-D3(BJ)": 7.5, "CCSD(T)": 7.59}, {"member": "TaCl3Br", "ωB97M-V": 7.2, "PBE0-D3(BJ)": 7.06, "r²SCAN-D4": 6.95, "B2GP-PLYP-D3(BJ)": 6.94, "CCSD(T)": 7.06}, {"member": "TaCl3Br2", "note": "TaCl3Br2⁺ has 1 new Br–Br contact at a bonding distance (2.76 Å). So this value isn't comparable with an intact ion's.", "ωB97M-V": 9.5, "PBE0-D3(BJ)": 9.37, "r²SCAN-D4": 9.36, "B2GP-PLYP-D3(BJ)": 9.48, "CCSD(T)": 9.55}], "agreement": {"margin": 0.05, "all methods": {"on_each_member's_sign": {"agree": 3, "disagree": 0}, "on_each_pair's_order": {"agree": 3, "disagree": 0}}, "PBE0-D3(BJ) against ωB97M-V": {"on_each_member's_sign": {"agree": 3, "disagree": 0}, "on_each_pair's_order": {"agree": 3, "disagree": 0}, "mean_difference": -0.147, "mean_absolute_difference_as_percent_of_the_mean_size": 1.8, "mean_absolute_difference_in_changes_between_members_as_percent_of_their_mean_size": 1.7}, "r²SCAN-D4 against ωB97M-V": {"on_each_member's_sign": {"agree": 3, "disagree": 0}, "on_each_pair's_order": {"agree": 3, "disagree": 0}, "mean_difference": -0.197, "mean_absolute_difference_as_percent_of_the_mean_size": 2.4, "mean_absolute_difference_in_changes_between_members_as_percent_of_their_mean_size": 4.8}, "B2GP-PLYP-D3(BJ) against ωB97M-V": {"on_each_member's_sign": {"agree": 3, "disagree": 0}, "on_each_pair's_order": {"agree": 3, "disagree": 0}, "mean_difference": -0.157, "mean_absolute_difference_as_percent_of_the_mean_size": 1.9, "mean_absolute_difference_in_changes_between_members_as_percent_of_their_mean_size": 10.4}, "CCSD(T) against ωB97M-V": {"on_each_member's_sign": {"agree": 3, "disagree": 0}, "on_each_pair's_order": {"agree": 3, "disagree": 0}, "mean_difference": -0.0633, "mean_absolute_difference_as_percent_of_the_mean_size": 1.2, "mean_absolute_difference_in_changes_between_members_as_percent_of_their_mean_size": 8.3}}}, {"quantity": "the adiabatic electron affinity, in eV", "methods_and_checks": ["Single points in PySCF, in a triple-zeta basis with diffuse functions (quadruple zeta for CCSD(T)), on ωB97X-D3(BJ) structures, with a shared spin–orbit shift and, unless the value is vertical, zero-point energy. A member may never have been made. Each ion has the lowest form that any start reached. Other isomers weren't searched for, and may lie lower. The check that follows covers only the members that are marked as within it. On 36 measured adiabatic electron affinities of transition metals' compounds (mostly oxides and carbonyls, with only two halides), ωB97M-V is off by a mean of 0.20 eV (9.8%), which passes the limit of 12% that was set beforehand, as do its trends."], "members": [{"member": "TaCl3", "note": "The methods disagree on the spin of TaCl3: the triplet is lower in PBE0-D3(BJ), by up to 0.03 eV. The relaxed TaCl3 is taken as the singlet in every method. In ωB97M-V, TaCl3 is a mixture of spins (⟨S²⟩ is 0.43, against 0.00 for a pure singlet), and no energy is corrected for that. Its own record has more doubts.", "ωB97M-V": 1.27, "PBE0-D3(BJ)": 1.42, "r²SCAN-D4": 1.28, "B2GP-PLYP-D3(BJ)": 1.24, "CCSD(T)": 1.3}, {"member": "TaCl3Br", "note": "The singlet of TaCl3Br⁻ lies too close to its triplet to be sure of its spin.", "ωB97M-V": 2.01, "PBE0-D3(BJ)": 1.87, "r²SCAN-D4": 1.78, "B2GP-PLYP-D3(BJ)": 1.81, "CCSD(T)": 1.91}, {"member": "TaCl3Br2", "ωB97M-V": 2.85, "PBE0-D3(BJ)": 2.59, "r²SCAN-D4": 2.44, "B2GP-PLYP-D3(BJ)": 2.53, "CCSD(T)": 2.7}], "agreement": {"margin": 0.05, "all methods": {"on_each_member's_sign": {"agree": 3, "disagree": 0}, "on_each_pair's_order": {"agree": 3, "disagree": 0}}, "PBE0-D3(BJ) against ωB97M-V": {"on_each_member's_sign": {"agree": 3, "disagree": 0}, "on_each_pair's_order": {"agree": 3, "disagree": 0}, "mean_difference": -0.0833, "mean_absolute_difference_as_percent_of_the_mean_size": 9.0, "mean_absolute_difference_in_changes_between_members_as_percent_of_their_mean_size": 25.9}, "r²SCAN-D4 against ωB97M-V": {"on_each_member's_sign": {"agree": 3, "disagree": 0}, "on_each_pair's_order": {"agree": 3, "disagree": 0}, "mean_difference": -0.21, "mean_absolute_difference_as_percent_of_the_mean_size": 10.6, "mean_absolute_difference_in_changes_between_members_as_percent_of_their_mean_size": 26.6}, "B2GP-PLYP-D3(BJ) against ωB97M-V": {"on_each_member's_sign": {"agree": 3, "disagree": 0}, "on_each_pair's_order": {"agree": 3, "disagree": 0}, "mean_difference": -0.183, "mean_absolute_difference_as_percent_of_the_mean_size": 9.0, "mean_absolute_difference_in_changes_between_members_as_percent_of_their_mean_size": 18.4}, "CCSD(T) against ωB97M-V": {"on_each_member's_sign": {"agree": 3, "disagree": 0}, "on_each_pair's_order": {"agree": 3, "disagree": 0}, "mean_difference": -0.0733, "mean_absolute_difference_as_percent_of_the_mean_size": 4.6, "mean_absolute_difference_in_changes_between_members_as_percent_of_their_mean_size": 11.4}}}, {"quantity": "the peak of the total cross section for ionisation by electrons, in Å²", "methods_and_checks": ["The binary-encounter-Bethe (BEB) model, on PySCF's Hartree–Fock orbitals with its threshold moved to DFT's ionisation energy, or on G₀W₀'s levels from ωB97X-D3(BJ). Both have core potentials beyond Ne. On 1 measured peak cross section of a transition metal's compound, BEB on Hartree–Fock's levels is off by 0.30 Å² (2.0%), but that is too few to judge."], "members": [{"member": "TaCl3", "note": "The methods disagree on the spin of TaCl3: the triplet is lower in PBE0-D3(BJ), by up to 0.03 eV. The relaxed TaCl3 is taken as the singlet in every method. In ωB97M-V, TaCl3 is a mixture of spins (⟨S²⟩ is 0.43, against 0.00 for a pure singlet), and no energy is corrected for that.", "BEB on Hartree–Fock's levels": 13.6, "BEB on G₀W₀'s levels": 15.2}, {"member": "TaCl3Br", "BEB on Hartree–Fock's levels": 16.5, "BEB on G₀W₀'s levels": 19.0}, {"member": "TaCl3Br2", "BEB on Hartree–Fock's levels": 19.7, "BEB on G₀W₀'s levels": 22.9}], "agreement": {"BEB on G₀W₀'s levels against BEB on Hartree–Fock's levels": {"on_each_member's_sign": {"agree": 3, "disagree": 0}, "on_each_pair's_order": {"agree": 3, "disagree": 0}, "mean_difference": 2.43, "mean_absolute_difference_as_percent_of_the_mean_size": 14.7, "mean_absolute_difference_in_changes_between_members_as_percent_of_their_mean_size": 26.2}}}, {"quantity": "the mean static electronic polarisability, in Å³", "methods_and_checks": ["ωB97M-V without its VV10 term, in PySCF, with all electrons in x2c-TZVPPall and diffuse functions. The polarisability is the electronic part alone, from the dipole in small static fields. The check that follows covers only the members that are marked as within it. On 16 measured polarisabilities (of hydrides, halides, three metallocenes and OsO4), ωB97M-V is off by a mean of 0.31 Å³ (3.6%), which passes the limit of 6% that was set beforehand, as do its trends."], "members": [{"member": "TaCl3", "note": "The methods disagree on the spin of TaCl3: the triplet is lower in PBE0-D3(BJ), by up to 0.03 eV. The relaxed TaCl3 is taken as the singlet in every method. In ωB97M-V, TaCl3 is a mixture of spins (⟨S²⟩ is 0.43, against 0.00 for a pure singlet), and no energy is corrected for that.", "ωB97M-V": 13.2}, {"member": "TaCl3Br", "ωB97M-V": 15.9}, {"member": "TaCl3Br2", "ωB97M-V": 19.5}]}]}